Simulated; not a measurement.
{"guest": "Ti", "face": "IrAl(110)", "about": "Ti in place of Ir, from the face inwards. That bears on whether it gathers at the face of a growing film of IrAl, or is buried in it. The face was cut from the crystal with a = 3.01 Å, with Al and Ir outermost.", "method": "Plane-wave PAW DFT in VASP 6.6.1, with its usual datasets at 450 eV. rev-vdW-DF2 made the structures, from the proposals of the learned potential PET-MAD. RPBE, BEEF-vdW and r²SCAN+rVV10 are single points on those, with all lengths scaled to each one's own lattice. The face is an ideal one, in a small cell with no other defect, and energies are electronic unless they say otherwise. The slab is Al24Ir24, 10.8 Å thick with its lowest 16 atoms held, in a cell of 0.51 nm² by 24.1 Å. Its k-mesh is 3×3 for structures and 5×5 for energies, which are extrapolated from a Gaussian smearing of 0.2 eV, and have a dipole correction. The slab's runs have no spin, and each state was tested for a magnet from one start in rev-vdW-DF2. Against rev-vdW-DF2's, lengths are +0.8% in RPBE, +0.5% in BEEF-vdW, -0.5% in r²SCAN+rVV10. The guest is counted from solid Ti, and the atom that it replaces from solid Ir, which needn't be in equilibrium with this compound.", "search": "One Ir atom was replaced in each of 3 of its planes. At each site, PET-MAD relaxed 32 starts up to 1.5 Å off the site, and DFT the lowest one or two that stayed within 2.4 Å of it and left the other atoms on theirs. Any structure in which whole planes of the film had slid was set aside, even if lower, since these values are for the unfaulted film. The guest may be lower between the atoms, on top of the face, or where a neighbour has filled the site, none of which is sought here, and nor is any barrier.", "known_errors": ["Our check against measurements, mostly quoted ones, had only lone atoms in pure metals, with no halogen and only two on a lattice site. It added the interstitials' zero-point energies. For the deepest H's energy against the enthalpy of solution in the bulk, in 14 cases (H), rev-vdW-DF2 was off by a mean 0.11 eV (24% of their mean size), and by 21% in the changes between them, which met our mark. The first figure is 42% in RPBE, 52% in BEEF-vdW and 23% in r²SCAN+rVV10. For the face's state against the deepest, beside the enthalpy of segregation, in 15 cases (C, S, Si and H), rev-vdW-DF2 was off by a mean 0.29 eV (23% of their mean size), and by 56% in the changes between them, which missed our mark. The first figure is 25% in RPBE, 25% in BEEF-vdW and 30% in r²SCAN+rVV10. Those on a lattice site were off by 0.70 eV (50%) and 0.75 eV (79%), against measurements that we had marked beforehand as weak.", "In random samples, the differences between a case's states and tops moved by a mean 0.01 eV (1% of their mean size) and at most 0.10 eV, in 174 cases, with two more k-points each way in rev-vdW-DF2. Lone atoms' formation energies then moved by a mean 0.01 eV (1% of their mean size) and at most 0.14 eV, in 171 cases. The Bader charges' grid wasn't tested.", "Our DFT code, a second code with its own datasets, differed on the energies between states and tops by a mean 0.02 eV (1% of their mean size) and at most 0.14 eV, in 122 cases, and in r²SCAN+rVV10 by a mean 0.02 eV (1% of their mean size) and at most 0.15 eV, in 122 cases. It didn't repeat the formation energies.", "On lattice sites, a larger slab moved those differences in rev-vdW-DF2 by a mean 0.11 eV (13% of their mean size) and at most 0.53 eV, in 18 cases, and the formation energies by a mean 0.09 eV (5% of their mean size) and at most 0.59 eV, in 20 cases.", "Between the atoms, a larger slab moved those differences in rev-vdW-DF2 by a mean 0.08 eV (4% of their mean size) and at most 0.37 eV, in 9 cases, and the formation energies by a mean 0.05 eV (4% of their mean size) and at most 0.20 eV, in 9 cases.", "With three times the starts, on the same potential, 1 of 119 states and 1 of 15 tops were new or over 0.05 eV lower."], "sites": [{"site_under_the_outermost_atoms_Å": 0.3, "the_guest_lies": "in the site", "formation_energy_eV": {"rev-vdW-DF2": 0.28, "RPBE": 0.39, "BEEF-vdW": 0.5, "r²SCAN+rVV10": 0.29, "range": "0.22 eV, 60% of their mean size", "signs": "agree"}, "energy_over_that_at_4.4_Å_eV": {"rev-vdW-DF2": -1.26, "RPBE": -1.15, "BEEF-vdW": -1.12, "r²SCAN+rVV10": -1.47, "range": "0.35 eV, 28% of their mean size", "signs": "agree"}, "in_rev-vdW-DF2": {"move_off_the_site_Å": 0.14, "height_over_the_clean_face's_outermost_atoms_Å": -0.11, "nearest_neighbours_Å": {"Ir": [2.65, 2.65, 2.97, 2.97], "Al": [2.73, 2.73, 2.88, 2.88, 2.88, 2.88]}, "bader_charge_e": 1.18, "largest_move_of_a_film_atom_Å": 0.37, "it_and_its_neighbours_Å": "Ti 0.00 0.00 -0.11; Ir 2.16 -1.52 -0.27; Ir -2.16 1.53 -0.27; Al -1.23 0.87 -2.39; Al 1.24 -0.87 -2.39; Al 0.00 -2.87 0.08; Al -2.71 -0.96 0.08; Al 2.71 0.97 0.07; Al 0.01 2.87 0.07; Ir -1.19 -1.69 -2.24; Ir 1.20 1.69 -2.24"}}, {"site_under_the_outermost_atoms_Å": 2.3, "the_guest_lies": "in the site", "formation_energy_eV": {"rev-vdW-DF2": 0.43, "RPBE": 0.51, "BEEF-vdW": 0.61, "r²SCAN+rVV10": 0.52, "range": "0.18 eV, 35% of their mean size", "signs": "agree"}, "energy_over_that_at_4.4_Å_eV": {"rev-vdW-DF2": -1.11, "RPBE": -1.02, "BEEF-vdW": -1.01, "r²SCAN+rVV10": -1.24, "range": "0.23 eV, 21% of their mean size", "signs": "agree"}, "in_rev-vdW-DF2": {"move_off_the_site_Å": 0.46, "height_over_the_clean_face's_outermost_atoms_Å": -1.88, "nearest_neighbours_Å": {"Ir": [2.51, 2.51, 2.96, 2.96], "Al": [2.74, 2.74, 2.74, 2.74, 2.8, 2.8, 2.9, 2.9]}, "bader_charge_e": 1.21, "largest_move_of_a_film_atom_Å": 0.4, "it_and_its_neighbours_Å": "Ti 0.00 0.00 -1.88; Ir -1.13 -1.60 -0.31; Ir 1.13 1.60 -0.31; Al 2.56 0.90 -2.28; Al -0.01 2.71 -2.28; Al 0.01 -2.71 -2.28; Al -2.56 -0.90 -2.28; Al -1.39 0.99 0.34; Al 1.39 -0.98 0.34; Al 1.19 -0.85 -4.38; Al -1.20 0.84 -4.38; Ir 2.38 -1.69 -2.35; Ir -2.38 1.69 -2.35"}}, {"site_under_the_outermost_atoms_Å": 4.4, "the_guest_lies": "in the site", "formation_energy_eV": {"rev-vdW-DF2": 1.54, "RPBE": 1.53, "BEEF-vdW": 1.62, "r²SCAN+rVV10": 1.76, "range": "0.23 eV, 14% of their mean size", "signs": "agree"}, "in_rev-vdW-DF2": {"move_off_the_site_Å": 0.17, "height_over_the_clean_face's_outermost_atoms_Å": -4.26, "nearest_neighbours_Å": {"Al": [2.69, 2.69, 2.7, 2.7, 2.7, 2.7, 2.76, 2.76], "Ir": [2.78, 2.78, 2.91, 2.91, 3.07, 3.07]}, "bader_charge_e": 1.13, "largest_move_of_a_film_atom_Å": 0.18, "it_and_its_neighbours_Å": "Ti 0.00 0.00 -4.26; Al -1.28 0.91 -2.07; Al 1.28 -0.91 -2.07; Al -0.01 -2.70 -4.39; Al 0.01 2.70 -4.39; Al 2.54 0.91 -4.39; Al -2.54 -0.91 -4.39; Al 1.23 -0.87 -6.57; Al -1.23 0.87 -6.57; Ir 1.19 1.68 -2.39; Ir -1.19 -1.68 -2.39; Ir 2.37 -1.68 -4.42; Ir -2.38 1.68 -4.42; Ir -1.22 -1.72 -6.50; Ir 1.21 1.72 -6.50"}}], "run_times": ["rev-vdW-DF2 single points on a crystal at several volumes in VASP, 3 runs (1 to 2 atoms): 359 to 539 s each on 16 vCPUs (AMD EPYC).", "RPBE single points on a crystal at several volumes in VASP, 3 runs (1 to 2 atoms): 24 to 63 s each on 16 vCPUs (AMD EPYC).", "BEEF-vdW single points on a crystal at several volumes in VASP, 3 runs (1 to 2 atoms): 226 to 542 s each on 16 vCPUs (AMD EPYC, Intel Xeon).", "r²SCAN+rVV10 single points on a crystal at several volumes in VASP, 3 runs (1 to 2 atoms): 80 to 160 s each on 16 vCPUs (AMD EPYC).", "a search with the learned potential PET-MAD, 4 runs (48 atoms): 38 to 47 s each on 16 vCPUs (AMD EPYC).", "rev-vdW-DF2 relaxation of a slab in VASP, with the learned potential PET-MAD choosing the steps, 5 runs (48 atoms): 293 to 588 s each on 16 vCPUs (AMD EPYC, Intel Xeon).", "rev-vdW-DF2 single point on a slab in VASP, with Bader's charges by critic2, 4 runs (48 atoms): 305 to 399 s each on 16 vCPUs (AMD EPYC, Intel Xeon).", "RPBE, BEEF-vdW and r²SCAN+rVV10 single points on a slab in VASP, 4 runs (48 atoms): 1,049 to 1,932 s each on 16 vCPUs (AMD EPYC, Intel Xeon).", "rev-vdW-DF2 test for spin in VASP, 4 runs (48 atoms): 576 to 1,419 s each on 16 vCPUs (AMD EPYC, Intel Xeon)."]}